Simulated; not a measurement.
{"formula": "Sr2YCu2CoO7", "space_group": "Ima2", "property": "a calculation that gave no result", "of": {"calculation": "a fit to the energies of spin orders", "settings": {"transition": "Néel"}}, "method": {"name": "a fit to the energies of spin orders, for the crystal as relaxed in r²SCAN+U (U = 2.3 eV on Co)", "program": "The DFT code for the ground state"}, "notes": ["Those differ slightly, which adds to the error of any difference between the runs, and can by itself fail a check.", "The remaining notes are on the crystal's structure and ground state.", "r²SCAN binds monovalent Cu in oxides too weakly against divalent Cu and the metal, by about 0.1 eV for each Cu atom in our test against measurement. So it makes Cu₂O unstable against CuO and Cu, though the real one is stable.", "r²SCAN+U can choose the wrong magnetic order, or give one to a crystal that really has none."], "caution": "The crystal's structure or ground state is in some doubt; see the notes after the results.", "structure": {"cell": {"a": 22.829, "b": 5.439, "c": 5.384}, "sites": [["Sr", "8c", 0.1514, 0.0094, 0], ["Y", "4a", 0, 0, 0.0011], ["Cu", "8c", 0.0716, 0.5001, 0.0016], ["Co", "4b", 0.25, 0.5609, 0.9625], ["O", "4b", 0.25, 0.6146, 0.6078], ["O", "8c", 0.062, 0.2466, 0.2484], ["O", "8c", 0.0647, 0.7475, 0.2543], ["O", "8c", 0.1745, 0.0335, 0.516]], "relaxed_in": "r²SCAN+U (U = 2.3 eV on Co)", "starting_structure": "a calculated one from the Materials Project"}, "ground_state": {"method": "r²SCAN+U", "program": "dft", "energy_above_hull_meV_per_atom": 9, "magnetic_order": "antiferromagnetic"}, "notes_on_the_results": {"notes": ["The calculation in r²SCAN+U (U = 2.3 eV on Co) gave no ordering temperature. The couplings were to be fitted to the energies of collinear orders. 12 runs were made, in cells of up to 52 atoms, of which 5 are left out, for moments that changed their sizes or directions. The k-meshes have 36 to 64 points. That leaves too few to fix the couplings, so there are no values. Spins that turn over or change size with their order don't follow a Heisenberg model.", "The remaining notes are on the crystal's structure and ground state.", "The crystal has moments on Cu, which has no U, and in our tests on such compounds the gap in r²SCAN+U was typically a third of HSE06's."]}, "run_times": {"this_calculation": ["r²SCAN+U single point, 11 runs (spin-polarised): from 24 s (26 atoms, 64 k-points) to 1.8 min (52 atoms, 36 k-points) on 16 vCPUs (AMD EPYC), summing to 8.4 min.", "r²SCAN+U single point (26 atoms, 64 k-points, spin-polarised): 1.9 min on 16 vCPUs (AMD EPYC).", "Together these used 2.8 vCPU-hours."]}}